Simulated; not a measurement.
{"formula": "Rb3Cu2F7", "space_group": "I4/mmm", "property": "electric field gradients and quadrupole couplings", "method": {"name": "r²SCAN+U (U = 3 eV on Cu)", "program": "dft", "known_error": "In our tests on 74 crystals, none a known magnet or with a U, 83 quadrupole couplings lay typically 10% from the measured ones, but small ones can be far off, and in four salts with nearly degenerate d orbitals Fe's Mössbauer splittings were mostly 1.6 to 3 times too large."}, "notes": ["The gradients are for atoms at rest. Vzz is the tensor's principal value of largest size. A coupling is the size of eQVzz/h, for the isotope's tabulated quadrupole moment Q (Stone, IAEA, INDC(NDS)-0833, 2021). A site's number counts its element's sites in the structure's order.", "The gradients are those of the magnetic state, whose order, uneven filling of the orbitals or slight distortion can give a site a gradient or an asymmetry that the structure's symmetry forbids. Where it makes a site's atoms differ, the largest is given. An NQR line leaves out the hyperfine field of that order, which would split it.", "The remaining notes are on the crystal's structure and ground state.", "In our tests on five chlorides and bromides, the gap in r²SCAN with a U was up to 1.5 eV too narrow. We have tested no fluoride, whose gap may be several eV too narrow.", "r²SCAN+U can choose the wrong magnetic order, or give one to a crystal that really has none."], "caution": "The crystal's structure or ground state is in some doubt; see the notes after the results.", "structure": {"cell": {"a": 4.211, "c": 21.021}, "sites": [["Rb", "2a", 0, 0, 0], ["Rb", "4e", 0, 0, 0.1819], ["Cu", "4e", 0, 0, 0.4071], ["F", "2b", 0, 0, 0.5], ["F", "4e", 0, 0, 0.317], ["F", "8g", 0, 0.5, 0.0929]], "relaxed_in": "r²SCAN+U (U = 3 eV on Cu)", "starting_structure": "a calculated one from the Alexandria database"}, "values": {"sites": {"Rb1": {"Vzz_1e21_V_per_m2": -0.117, "asymmetry": 0.0, "isotope": "87Rb", "quadrupole_coupling_size_MHz": 0.379, "highest_NQR_line_MHz": 0.189}, "Rb2": {"Vzz_1e21_V_per_m2": -0.74, "asymmetry": 0.0, "isotope": "87Rb", "quadrupole_coupling_size_MHz": 2.39, "highest_NQR_line_MHz": 1.2}, "Cu": {"Vzz_1e21_V_per_m2": 29.7, "asymmetry": 0.0, "Vzz_axis": "along c (towards a neighbouring F)", "isotope": "63Cu", "quadrupole_coupling_size_MHz": 158, "highest_NQR_line_MHz": 79.1}, "F1": {"Vzz_1e21_V_per_m2": 14.7, "asymmetry": 0.0}, "F2": {"Vzz_1e21_V_per_m2": 9.13, "asymmetry": 0.0}, "F3": {"Vzz_1e21_V_per_m2": 9.17, "asymmetry": 0.05}}}, "ground_state": {"method": "r²SCAN+U", "program": "dft", "energy_above_hull_meV_per_atom": 24, "magnetic_order": "antiferromagnetic"}, "notes_on_the_results": {"notes": ["By Löwdin's projections, Cu's d orbitals hold 9.15 electrons, and dxy + dx²−y² − (dxz + dyz)/2 − dz² is +0.81, with z along the axis of Vzz. These counts move charge from anions to cations, so they compare only between sites with like neighbours, and to about 0.03 electron. A positive imbalance makes Vzz more positive, but uneven p orbitals, which aren't counted, often outweigh it.", "The remaining notes are on the crystal's structure and ground state.", "In rougher runs, whose k-points may differ, another magnetic order lies only 2.8 meV per Cu above the one that is given, and has a gap in r²SCAN+U that is about 0.5 eV narrower.", "The electrons with a U may settle in several states, and this is the lowest that a search found in this cell."]}, "run_times": {"this_property": ["r²SCAN+U single point with electric field gradients (24 atoms, 100 k-points, spin-polarised): 15 s on 16 vCPUs (AMD EPYC).", "r²SCAN+U single point (24 atoms, 100 k-points, spin-polarised): 18 s on 16 vCPUs (AMD EPYC).", "Together these used 8.8 vCPU-minutes."]}}